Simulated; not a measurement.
{"formula": "TaNb5C6", "space_group": "C2/m", "property": "relaxed structure and formation energy", "method": {"name": "r²SCAN", "program": "dft", "known_error": "On alloys and other crystals with few anions or none in our tests, it missed measured formation enthalpies by 0.05 eV per atom and volumes by 1.5% on average. Its competing phases and elements may have used any of our builds. Put on one zero, their energies agreed within 0.13 meV per atom in nine of ten, but about one magnetic run in fifty ended in another state."}, "notes": ["A learned potential took the relaxation's first steps, and DFT finished it. No distortion of lower symmetry was looked for, except any that an order of spins or orbitals brings, so the crystal may be unstable against one.", "The values with spin–orbit coupling rest on a further run, with no atom moved. All the others leave it out.", "The hull is built from a list of measured and predicted phases of these elements, in the same method. Most of those were relaxed by a learned potential and then loosely by DFT, which in a few left the potential's cell as it was.", "In our tests the cohesive energies of 22 transition metals missed by 0.4 eV per atom on average, and a compound carries its elements' errors in proportion.", "The states at the Fermi level are averaged over about 0.1 eV.", "A label such as Nb1 counts that element's sites, in the structure's order.", "The formation energy is relative to bcc Ta, bcc Nb and graphite.", "Our list of phases has no other structure of this formula, so none was compared."], "structure": {"cell": {"a": 5.484, "b": 9.503, "c": 5.486, "beta": 109.48}, "sites": [["Ta", "2a", 0, 0, 0], ["Nb", "2d", 0, 0.5, 0.5], ["Nb", "4g", 0, 0.3326, 0], ["Nb", "4h", 0, 0.1679, 0.5], ["C", "4i", 0.2482, 0, 0.7517], ["C", "8j", 0.2483, 0.1652, 0.2486]], "relaxed_in": "r²SCAN", "before_relaxation": {"source": "a calculated one from the Alexandria database", "space_group": "C2/m", "cell": {"a": 5.509, "b": 9.555, "c": 5.52, "beta": 109.54}, "sites": [["Ta", "2a", 0, 0, 0], ["Nb", "2d", 0, 0.5, 0.5], ["Nb", "4g", 0, 0.3328, 0], ["Nb", "4h", 0, 0.1678, 0.5], ["C", "4i", 0.2476, 0, 0.752], ["C", "8j", 0.248, 0.165, 0.2484]]}}, "values": {"formation_energy_eV_per_atom": -0.647, "energy_above_hull_meV_per_atom": 10, "cohesive_energy_eV_per_atom": 7.8, "band_gap_eV": 0.0, "states_at_fermi_level_per_eV_per_atom": 0.33, "unenhanced_sommerfeld_coefficient_mJ_per_K2_per_mol_of_atoms": 0.77, "density_g_per_cm3": 8.84, "volume_Å3_per_atom": 11.23, "magnetic_order": "none", "formation_energy_with_spin_orbit_eV_per_atom": -0.646, "band_gap_with_spin_orbit_eV": 0.0, "states_at_fermi_level_with_spin_orbit_per_eV_per_atom": 0.33, "dimensions_of_bonding": 3, "is_polar": false, "nearest_neighbours_Å": {"Ta–C": 2.22, "Nb–C": 2.24}, "neighbours": {"Ta": "6 C at 2.22 Å and 12 Nb (2 at 3.16 and 10 at 3.17 Å) [TaC₆ octahedron]", "Nb1": "6 C (4 at 2.24 and 2 at 2.25 Å), 10 Nb (2 at 3.16 and 8 at 3.17 Å) and 2 Ta at 3.17 Å [NbC₆ octahedron]", "Nb2": "6 C at 2.24 Å, 9 Nb (4 at 3.16, 4 at 3.17 and 1 at 3.18 Å) and 3 Ta (1 at 3.16 and 2 at 3.17 Å) [NbC₆ octahedron]", "Nb3": "6 C (2 at 2.24 and 4 at 2.25 Å), 10 Nb (5 at 3.16, 4 at 3.17 and 1 at 3.19 Å) and 2 Ta at 3.17 Å [NbC₆ octahedron]", "C1": "1 Ta at 2.22 Å and 5 Nb (2 at 2.24 and 3 at 2.25 Å)", "C2": "1 Ta at 2.22 Å and 5 Nb (4 at 2.24 and 1 at 2.25 Å)"}, "lowest_mixture_of_other_formulas": [{"formula": "Nb6C5", "space_group": "P3_112", "share_of_atoms": 0.611, "formation_energy_eV_per_atom": -0.702, "structure_is_by_analogy": true}, {"formula": "TaNbC2", "space_group": "P6_3/mmc", "share_of_atoms": 0.333, "formation_energy_eV_per_atom": -0.686, "structure_is_from": "our own calculations"}, {"formula": "C", "share_of_atoms": 0.056}], "energy_above_that_mixture_meV_per_atom": 10}, "notes_on_the_results": {"notes": ["Through its 6 C, Ta shares edges with 12 Nb, and corners with 6 Nb. Through their 6 C, Nb1 and Nb3 each share edges with 2 Ta and 10 Nb, and corners with 2 Ta and 4 Nb (Nb–C–Nb 179°). Through its 6 C, Nb2 shares edges with 3 Ta and 9 Nb, and corners with 6 Nb (Nb–C–Nb 179°).", "No lower state came from starting with parallel spins."]}, "run_times": {"relaxation_and_ground_state": ["The learned potential PET-MAD, first guess at the structure, which DFT may not use (12 atoms): 10 s on 4 vCPUs (Intel Xeon).", "r²SCAN single point, 2 runs (12 atoms): 9 s (252 k-points, light settings) and 10 s (84 k-points, spin-polarised) on 4 vCPUs (AMD EPYC).", "r²SCAN single point, 3 runs (12 atoms): from 8 s (252 k-points, spin-polarised, light settings) to 14 s (9×9×9 k-mesh) on 16 vCPUs (AMD EPYC), summing to 32 s.", "r²SCAN relaxation, 2 runs (12 atoms): 15 s (288 k-points, 6 steps) and 18 s (9×9×9 k-mesh, 4 steps) on 16 vCPUs (AMD EPYC).", "r²SCAN single point with band energies (12 atoms, 7×7×7 k-mesh, bands at 476 k-points): 15 s on 16 vCPUs (AMD EPYC).", "r²SCAN single point with density of states (12 atoms, 135 k-points, 1,080-point k-mesh for the density of states): 10 s on 16 vCPUs (AMD EPYC).", "r²SCAN+SOC single point with density of states (12 atoms, 135 k-points, 1,080-point k-mesh for the density of states): 28 s on 16 vCPUs (AMD EPYC).", "Together these used 33 vCPU-minutes."]}}